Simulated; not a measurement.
{"formula": "Sr2Pd3CuSb4", "space_group": "P-4m2", "property": "Mössbauer parameters", "of": {"nucleus": "121Sb"}, "method": {"name": "r²SCAN", "program": "dft", "known_error": "In our tests its isomer shifts missed 16 measured ones by 0.5 mm/s on average, and its quadrupole couplings missed 83 measured ones of various elements, three of them Sb's, by 10% in the median."}, "notes": ["The parameters are for atoms at rest. Velocities are for the γ ray of 37.13 keV. The coupling is eQVzz, for the ground level's tabulated quadrupole moment Q of −543 mb (Stone, IAEA, INDC(NDS)-0833, 2021). A site's number counts its element's sites in the structure's order.", "The isomer shift is against InSb, from the density at the nucleus by a straight line that is fitted to the measured shifts of 16 sites. In our tests that line put InSb itself at +0.47 mm/s, and not at zero. How well it ranks similar crystals hasn't been tested.", "Spin–orbit coupling is left out, which can move the gradients at and beside Sb. In our tests it moved some heavy elements' by next to nothing, and Bi's in Bi₂Se₃ by over half."], "structure": {"cell": {"a": 4.633, "c": 10.838}, "sites": [["Sr", "2g", 0, 0.5, 0.2399], ["Pd", "1a", 0, 0, 0], ["Pd", "2g", 0, 0.5, 0.6291], ["Cu", "1b", 0.5, 0.5, 0], ["Sb", "1c", 0.5, 0.5, 0.5], ["Sb", "1d", 0, 0, 0.5], ["Sb", "2g", 0, 0.5, 0.8742]], "relaxed_in": "r²SCAN", "starting_structure": "a calculated one from the Alexandria database"}, "values": {"sites": {"Sb1": {"isomer_shift_mm_per_s": -0.85, "quadrupole_coupling_mm_per_s": 9.26, "Vzz_1e21_V_per_m2": -21.1, "asymmetry": 0, "Vzz_axis": "along c"}, "Sb2": {"isomer_shift_mm_per_s": -0.91, "quadrupole_coupling_mm_per_s": 8.89, "Vzz_1e21_V_per_m2": -20.3, "asymmetry": 0, "Vzz_axis": "along c"}, "Sb3": {"isomer_shift_mm_per_s": 1.38, "quadrupole_coupling_mm_per_s": -0.76, "Vzz_1e21_V_per_m2": 1.73, "asymmetry": 0.27, "Vzz_axis": "along c (towards a neighbouring Pd)"}}, "mean_isomer_shift_mm_per_s": 0.25}, "ground_state": {"method": "r²SCAN", "program": "dft", "energy_above_hull_meV_per_atom": 6, "magnetic_order": "none"}, "notes_on_the_results": {"notes": ["By Löwdin's projections, Sb1's valence shell holds 1.63 s and 3.37 p electrons, of which the p orbital along the axis of Vzz holds 1.29 electrons, and the two across it 1.04 each on average; Sb2's valence shell holds 1.63 s and 3.36 p electrons, of which the p orbital along the axis of Vzz holds 1.28 electrons, and the two across it 1.04 each on average; Sb3's valence shell holds 1.53 s and 3.75 p electrons, of which the p orbital along the axis of Vzz holds 1.21 electrons, and the two across it 1.27 each on average. These counts move charge from anions to cations, so they compare only between sites with like neighbours, and to about 0.03 electron. In our tests such counts followed large changes of a gradient, but not always those of about 10%. In a few test crystals an s electron was worth about −19 mm/s of shift, and a p electron +1."]}, "run_times": {"this_property": ["r²SCAN single point with electric field gradients (10 atoms, 1,620 k-points): 30 s on 16 vCPUs (AMD EPYC).", "r²SCAN single point with electric field gradients (10 atoms, 784 k-points): 59 s on 4 vCPUs (AMD EPYC).", "r²SCAN single point (10 atoms, 384 k-points): 41 s on 4 vCPUs (AMD EPYC).", "Together these used 15 vCPU-minutes."]}}